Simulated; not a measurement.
{"formula": "YIr2Si2", "space_group": "I4/mmm", "property": "phonon-limited electrical resistivity", "method": {"name": "Harmonic phonons and their coupling to the electrons by linear response in r²SCAN, without spin–orbit coupling, and then the Boltzmann equation, whose result our own script scales to the converged plasma energy", "program": "dft", "known_error": "In our tests it gave 0.35 to 1.6 times the measured resistivities of 37 compounds, and typically 0.85 times."}, "notes": ["The mesh of phonons stands for a supercell 11 Å wide. The electrons' smearing of 0.4 eV, with which the phonons were calculated, can hide a weak charge-density wave. For the sums over the Fermi surface, the phonons and their coupling were interpolated onto a much denser mesh.", "The resistivity that is given without an axis is the inverse of the conductivity's mean over directions, the mean free path is a mean too, and the plasma energy a root mean square.", "In our tests on 20 superconductors, λ in r²SCAN was typically 1.5 times the value inferred from experiment."], "caution": "Some of these results are doubtful; see the notes after them.", "values": {"resistivity_300K_microohm_cm": 18, "resistivity_by_axis_300K_microohm_cm": {"a": 25, "c": 11}, "resistivity_rise_300K_percent_per_K": 0.39, "resistivity_77K_microohm_cm": 2.5, "resistivity_of_8nm_wire_along_best_of_three_axes_300K_microohm_cm": 22, "current_weighted_mean_free_path_300K_nm": 11, "drude_lifetime_300K_fs": 14, "electronic_thermal_conductivity_by_wiedemann_franz_300K_W_per_m_K": 41, "plasma_energy_eV": 4.5, "plasma_energy_by_axis_eV": {"a": 3.9, "c": 5.5}, "root_mean_square_fermi_speed_1e6_m_per_s": 0.56, "states_of_both_spins_at_fermi_level_per_eV_per_atom": 0.4, "electron_phonon_coupling_lambda": 0.34, "transport_electron_phonon_coupling": 0.35, "phonon_energy_below_which_half_of_the_transport_coupling_lies_meV": 17, "phonon_energy_below_which_half_of_the_resistivity_at_77K_lies_meV": 16}, "structure": {"cell": {"a": 4.061, "c": 9.936}, "sites": [["Y", "2a", 0, 0, 0], ["Ir", "4d", 0, 0.5, 0.25], ["Si", "4e", 0, 0, 0.3778]], "relaxed_in": "r²SCAN", "starting_structure": "a calculated one from the Materials Project"}, "ground_state": {"method": "r²SCAN", "program": "dft", "energy_above_hull_meV_per_atom": 0, "magnetic_order": "none"}, "notes_on_the_results": {"notes": ["The density of states is averaged over much less than 0.1 eV, and a mean over that range differs from it.", "In μΩ cm, the resistivity is 1207 times the transport coupling, λ_tr, over the square of the plasma energy in eV, times 0.92 for how fully 300 K excites the phonons, and times 0.92 for the rest: the current favours the states that scatter least, and the bands change within kT of the Fermi level. The rise with temperature and the value at 77 K are by Ziman's formula, which at 77 K lay 10 to 80% above the full Boltzmann equation in our tests.", "The wire is a square one along c, the best of three directions at right angles, whose walls scatter every electron diffusely. Wires in other directions may differ: in our two tests on cubic metals, they gave up to 7% more in NiAl, and about twice as much in ReO₃.", "The mean free path isn't scaled to the converged plasma energy, and its convergence with the mesh for the Fermi surface wasn't checked. With an eighth of the points on the mesh for the Fermi surface, the resistivity comes out within 1%, and the wire's differs by under 1%. The full mesh's density of states is within 3% of the converged one. The phonons' own mesh wasn't refined. At q = (0.5, 0, 0.5) in the reciprocal axes of the cell that is given, where a distortion would double the primitive cell, the phonons are merely interpolated, so an instability there could be missed.", "The Fermi level lies on a narrow peak, where the density of states is 32% above its mean over about 0.2 eV either way. The smeared phonons don't feel that peak, and scattering would wash it out, so λ may be too high. Spin–orbit coupling is left out, which may matter with Ir.", "The remaining notes are on the crystal's structure and ground state.", "Learned potentials relaxed some other structures of this formula and put them higher, and DFT didn't calculate them, so one may still be lower."]}, "run_times": {"this_property": ["r²SCAN single point, 2 runs (5 atoms): 5 s (128 k-points) and 7 s (1,125 k-points) on 4 vCPUs (AMD EPYC).", "r²SCAN relaxation (5 atoms, 512 k-points, 2 steps): 8 s on 4 vCPUs (AMD EPYC).", "r²SCAN DFPT electron–phonon coupling with its ground state, Boltzmann resistivity and Eliashberg equations (5 atoms, 432 k-points, 16-point q-mesh, 8,192-point fine k- and q-mesh): 40 min on 16 vCPUs (AMD EPYC).", "Together these used 11 vCPU-hours."]}}